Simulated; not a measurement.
{"property": "capture of carriers at a defect's level", "host": "diamond", "formula": "C", "space_group": "Fd-3m", "defect": "an interstitial N", "symbol": "N_i", "level": "(+1/0)", "series": ["Capture at the levels of N_i in diamond", "Capture at the (+1/0) level of N_i in diamond, alone and with a neighbouring defect", "Capture at the (+1/0) level of interstitials in diamond", "Capture at the (+1/0) level of interstitial N, in several hosts"], "method": "Every value is calculated by DFT, and not measured, in our plane-wave PAW DFT code. Each is under its method's name: the screened hybrid HSE06; DD-r²SCAN, which is r²SCAN with a share of 1/ε∞ = 0.173 of unscreened exact exchange; the middle-range hybrid HISS; or plain r²SCAN, whose gap is too narrow. The cell has 216 sites, on r²SCAN's lattice, with a shifted 2×2×2 k-mesh and smooth cutoffs centred on 480 eV (HSE06 and HISS) and 510 eV (DD-r²SCAN and r²SCAN). Each charge's start came from a search of many sites, shapes and spins in r²SCAN and HSE06. HSE06 relaxed those starts. To find two states that a downhill path joins, one charge's structure is then given the other charge and relaxed. Each method relaxed both states at those spins, and followed each along the line through the minima, with closed shells kept unpolarised. Lower electronic states were searched for at both minima's structures, and not at the other points. The points take a looser SCF tolerance than the default, which moved a test's energy by under 0.2 meV. Where the carrier leaves its orbital on the defect, the difference of the two curves is extended as a straight line. Levels have Kumagai and Oba's correction (Phys. Rev. B 89, 195205), and count from that method's own band edges. Cross-sections follow Alkauskas, Yan and Van de Walle (Phys. Rev. B 90, 075202), on each method's anharmonic curves. All take HSE06's electron–phonon coupling with the bands within 26 meV of the edge, uncorrected for the cell's charge, and a point charge's Sommerfeld factor at HSE06's harmonic mean mass. That analysis is by our own code. There is no spin–orbit coupling, dispersion term, vibrational entropy or narrowing of the gap by vibrations.", "lab_check": {"result": "This kind missed most of the marks that were set before it was compared with measurements. Only its levels passed. The figures are HSE06's, mostly for Si, Ge and GaN, and no gate oxide or silicon nitride was checked.", "levels": "Passed in HSE06 and DD-r²SCAN, and missed in the other two. 55 of 57 were found, and missed by 0.13 eV on average (10% of the gap), and by up to 0.67. DD-r²SCAN's missed by 0.13, HISS's by 0.18 and r²SCAN's by 0.28. Differences within a host missed by 0.14 eV, which is 90% of their mean size, though those over 0.2 eV had the right sign in 93% of pairs. The only three in oxides (Ga₂O₃ and ZnO) were all about 0.4 eV too shallow (34 to 71% of their depth). HSE06's gaps of GaN and AlN are 8% too narrow, and the other hybrids' 5 to 16% too wide. Oxides' gaps may be further off.", "relaxation_energies": "Missed. 20 were too large by 0.17 eV on average (53% of the measured mean), as an offset and not a factor, and the other hybrids' were larger still. In GaN about 0.07 eV of that comes from how the measured ones are defined. Changes within a host were good to 28%, and those over 0.1 eV had the right sign in 96% of pairs. Ten phonon energies were 37% too low, largely as they leave out the ions beyond the cell.", "light": "Missed. All 16 energies were too low, by 0.45 eV on average (17%; DD-r²SCAN's missed by 12% and HISS's by 11%) and by up to 1.3 in ZnO, though changes over 0.2 eV within a host all had the right sign. Ten widths in GaN were within 11% on average, but their order was unreliable.", "cross_sections": "Missed badly. 30 of 44 got a value. The 16 that release under three times their relaxation energy were off by a median factor of 10, and by up to 10⁵. The other 14 were off by a median factor of about 6,000, and by up to 10¹⁰ or more, nearly all too low, as were all 7 at attractive centres.", "barriers": "Missed. The cross-sections' own had a value for only 11, which missed by 0.02 eV on average, or as much as their size. Of the 16 classical barriers on the curves, 8 were under 0.1 eV, and the rest were 0.12 to 2.3 eV. So a high barrier or a small cross-section here doesn't show that the real capture is slow."}, "known_error": "A random sample, of 69 levels of 25 defects, was repeated in HSE06 in a cell about twice as large, at one k-point. In gaps over 2 eV the levels moved by 0.3% of the gap on average, the relaxation energies by 1.5% of their mean and the barriers by 5% of theirs. In narrower gaps those were 1.3%, 7% and 27%, the last mostly in a few cases. Cross-sections typically moved under twofold, but at worst by over 10⁵ (in Ge). By the later, fuller set of those repeats, about one in nine distances between the minima, and one in seven Huang–Rhys factors, moved by 10% or more. Searching 26 crossings in all coordinates changed their barriers by about 20% of their mean, and lowered 5 by over 0.1 eV. In a small cell, VASP's HSE06 repeated 172 sums of the two relaxation energies to 0.3% of their mean in the wider gaps, and to 0.5% in the narrower. In one more it ended in another electronic state, and was 55% higher. A barrier that rests on an extended curve is rough. Searching 47 defects again, with three times the random moves, found a state that was over 0.1 eV lower at 5 of their 154 stable charges (3%), all in oxides.", "definitions": "Q is the mass-weighted distance along the straight line from the higher charge's minimum (x = 0) to the lower's (x = 1). A charge's relaxation energy is its energy at the other's structure above its own minimum. Its phonon energy is from the cell's curvature along Q about that minimum, and its Huang–Rhys factor counts the phonons in its relaxation. A barrier on the curves is the least classical energy at which the two states meet, with the carrier at its band's edge. Tunnelling or a crossing off the line can make a real activation energy far lower, and a repulsive centre's field adds to it. Marcus's is (released − λ)²/4λ, for the mean relaxation energy λ, where the two are within twofold. A capture is inverted if it releases more than the final charge's relaxation energy. Light's energies are vertical ones, between the level and that band's edge. They're given where they lie in the gap and both charges keep the carrier on the defect, and don't show that it glows. A width is at half height, for a Gaussian. It takes one vibration along the line for all those in the cell, and so is narrower than they would give wherever soft and stiff ones both take part. A cross-section is for direct capture by many phonons alone, into one final structure, and is the coefficient over √(3kT/m), with the density-of-states mass. It leaves out capture through excited or hydrogen-like states, other vibrations, Auger capture and light, so a real one can be far larger. The carrier is taken to be in its band, though many oxides trap holes by themselves. A host's atom between the sites, with an empty site beside it, has sometimes just swung aside by about 1 Å, with its bonds whole. A small v is a vacancy.", "notes_with_values_in_HSE06_unless_they_name_another_method": ["Some of these results are doubtful; see the notes after them."], "band_gap_eV": {"HSE06": 5.3, "DD-r²SCAN": 5.59, "HISS": 6.02, "r²SCAN": 4.36}, "level_above_valence_band_eV": {"HSE06": 0.73, "DD-r²SCAN": 0.73, "HISS": 0.92, "r²SCAN": 0.24}, "distance_between_the_minima_u½Å": {"HSE06": 0.45, "DD-r²SCAN": 0.36, "HISS": 0.33, "r²SCAN": 0.42}, "longest_move_of_an_atom_Å": {"HSE06": 0.04, "DD-r²SCAN": 0.03, "HISS": 0.03, "r²SCAN": 0.04}, "states": [{"charge": 1, "net_spin_μB": 0, "structure_in_HSE06": "One N lies 0.66 Å from a 4-fold site of C, with 3 C at 1.25 to 1.40 Å. Of the host's other atoms, these have drawn apart: C–C from 1.54 to 2.16 Å and C–C from 1.54 to 2.16 Å.", "relaxation_energy_eV": {"HSE06": 0.11, "DD-r²SCAN": 0.11, "HISS": 0.11, "r²SCAN": 0.11}, "phonon_energy_meV": {"HSE06": 73, "DD-r²SCAN": 85, "HISS": 91, "r²SCAN": 75}, "Huang_Rhys_factor": {"HSE06": 1.5, "DD-r²SCAN": 1.3, "HISS": 1.2, "r²SCAN": 1.4}}, {"charge": 0, "net_spin_μB": 1, "structure_in_HSE06": "One N lies 0.65 Å from a 4-fold site of C, with 3 C at 1.27 to 1.38 Å. Of the host's other atoms, these have drawn apart: C–C from 1.54 to 2.17 Å and C–C from 1.54 to 2.17 Å.", "relaxation_energy_eV": {"HSE06": 0.17, "DD-r²SCAN": 0.13, "HISS": 0.12, "r²SCAN": 0.16}, "phonon_energy_meV": {"HSE06": 86, "DD-r²SCAN": 93, "HISS": 96, "r²SCAN": 88}, "Huang_Rhys_factor": {"HSE06": 2.0, "DD-r²SCAN": 1.4, "HISS": 1.3, "r²SCAN": 1.8}}], "electron_capture": {"reaction": "N_i(+1) + e⁻ → N_i(0)", "centre": "attractive", "energy_released_eV": {"HSE06": 4.56, "DD-r²SCAN": 4.86, "HISS": 5.1, "r²SCAN": 4.12}, "barrier_on_the_curves_eV": {"HSE06": "over 2.5", "DD-r²SCAN": "over 2.5", "HISS": "over 2.5", "r²SCAN": "over 2.5"}, "Marcus's_barrier_eV": {"HSE06": "over 2.5", "DD-r²SCAN": "over 2.5", "HISS": "over 2.5", "r²SCAN": "over 2.5"}, "emitted_light_eV": {"HSE06": 4.39, "DD-r²SCAN": 4.72, "HISS": 4.98, "r²SCAN": 3.96}, "its_width_at_0_K_eV": {"HSE06": 0.31, "DD-r²SCAN": 0.27, "HISS": 0.26, "r²SCAN": 0.29}, "absorbed_light_that_frees_the_carrier_eV": {"HSE06": 4.68, "DD-r²SCAN": 4.97, "HISS": 5.21, "r²SCAN": 4.23}, "doubts_on_the_cross_section": "In HSE06 the capture releases over three times its relaxation energy, where one vibration gives far too little, and other routes usually take over. An attractive centre often captures much faster through its hydrogen-like states.", "direct_multiphonon_cross_section_at_300_K_cm²": {"HSE06": "under 1e-24", "DD-r²SCAN": "under 1e-24", "HISS": "under 1e-24", "r²SCAN": "under 1e-24"}, "in_HSE06": {"coupling_eV_per_u½Å": 0.015, "coupling_taken_at": "N_i(0)", "Sommerfeld_factor_at_300_K": 17.0}}, "hole_capture": {"reaction": "N_i(0) + h⁺ → N_i(+1)", "centre": "neutral", "energy_released_eV": {"HSE06": 0.73, "DD-r²SCAN": 0.73, "HISS": 0.92, "r²SCAN": 0.24}, "barrier_on_the_curves_eV": {"HSE06": "not found, as the level stops moving", "DD-r²SCAN": "over 2.5", "HISS": "over 2.5"}, "Marcus's_barrier_eV": {"HSE06": 0.61, "DD-r²SCAN": 0.76, "HISS": 1.42, "r²SCAN": 0.02}, "emitted_light_eV": {"HSE06": 0.62, "DD-r²SCAN": 0.62, "HISS": 0.81, "r²SCAN": 0.13}, "its_width_at_0_K_eV": {"HSE06": 0.17, "DD-r²SCAN": 0.22, "HISS": 0.23}, "absorbed_light_that_frees_the_carrier_eV": {"HSE06": 0.91, "DD-r²SCAN": 0.86, "HISS": 1.04, "r²SCAN": 0.4}, "direct_multiphonon_cross_section_at_300_K_cm²": {"DD-r²SCAN": 5.9e-19, "HISS": 2.6e-20, "r²SCAN": 3.2e-15}, "its_range_among_the_hybrids_in_decades": 1.4, "in_HSE06": {"coupling_eV_per_u½Å": 0.084, "coupling_taken_at": "N_i(+1)", "Sommerfeld_factor_at_300_K": 1.0}}, "agreement_between_methods": {"the_level_lies": {"in the gap's lower half": "HSE06, DD-r²SCAN, HISS and r²SCAN"}, "the_lower_barrier_on_the_curves_is": {"neither, within 0.05 eV or both too high": "DD-r²SCAN and HISS", "the hole's": "r²SCAN"}, "the_electron's_capture_is": {"inverted": "HSE06, DD-r²SCAN, HISS and r²SCAN"}, "the_hole's_capture_is": {"inverted": "HSE06, DD-r²SCAN, HISS and r²SCAN"}, "range_of_λ_among_the_hybrids_as_percent_of_its_mean": 22}, "atoms_in_HSE06": {"orbital_that_takes_the_carrier": "By Löwdin's projections at x = 0.5 and one k-point, which can make like atoms differ, it has 63% on C1 (mostly p), and 3% on the half of the atoms that is furthest from the defect.", "bonds_and_near_distances_that_change_most_Å_from_+1_to_0": ["C9–C7 1.539 → 1.498", "C8–C6 1.538 → 1.498", "C4–C2 1.512 → 1.494", "C5–C3 1.512 → 1.494", "C1–N1 1.255 → 1.269", "C3–N1 1.396 → 1.382"], "columns": "atom | place at x = 0, in Å from the defect's middle | move to x = 1, in Å | moments at x = 0 and 1, in μB", "nearest_atoms": ["N1 | 0.00 0.00 0.00 | 0.00 0.00 0.00 | 0.00 0.06", "C1 | 0.00 -1.25 0.00 | 0.00 -0.02 0.00 | 0.00 0.49", "C2 | 0.95 0.45 0.91 | -0.03 0.01 0.01 | 0.00 0.04", "C3 | -0.95 0.45 -0.91 | 0.03 0.01 -0.01 | 0.00 0.04", "C4 | 0.01 1.21 1.82 | 0.00 0.01 0.01 | 0.00 0.00", "C5 | -0.01 1.21 -1.82 | 0.00 0.01 -0.01 | 0.00 0.00", "C6 | -0.96 -1.75 0.91 | 0.02 -0.02 0.03 | 0.00 0.04", "C7 | 0.96 -1.75 -0.91 | -0.02 -0.02 -0.03 | 0.00 0.04", "C8 | 0.01 -2.52 1.81 | -0.02 -0.01 0.02 | 0.00 0.03", "C9 | -0.01 -2.52 -1.81 | 0.02 -0.01 -0.02 | 0.00 0.03"]}, "curves_in_HSE06": {"columns": "x | Q in u½Å | the cell's energy in eV above its own minimum, of N_i(+1) | of N_i(0). Brackets mark a point that the curve leaves out, as one charge's electrons are changing their state there or before it, and a dash one that wasn't obtained.", "points": ["-4.27 | -1.90 | 2.598 | 4.431", "-3.15 | -1.40 | 1.401 | 2.800", "-2.10 | -0.93 | 0.609 | 1.588", "-1.07 | -0.48 | 0.155 | 0.726", "0.00 | 0.00 | 0.000 | 0.173", "0.25 | 0.11 | 0.008 | 0.098", "0.50 | 0.22 | 0.030 | 0.044", "0.75 | 0.33 | 0.065 | 0.011", "1.00 | 0.45 | 0.112 | 0.000", "1.89 | 0.84 | 0.369 | 0.144", "2.81 | 1.25 | 0.844 | 0.610", "3.72 | 1.66 | 1.603 | 1.411", "4.65 | 2.07 | 2.735 | 2.612"]}, "host_crystal": {"primitive_cell_Å": ["0.0000 1.7799 -1.7799", "-1.7799 -1.7799 0.0000", "0.0000 1.7799 1.7799"], "supercell_matrix": [[-3, 0, 3], [-3, 0, -3], [-3, -6, -3]], "nearest_image_Å": 10.7, "means_over_directions_in_r²SCAN": {"optical_permittivity": 5.78, "static_permittivity": 5.78}, "masses_of_one_band_and_valley_in_HSE06": {"electron": {"density_of_states": 0.48, "harmonic_mean": 0.37}, "hole": {"density_of_states": 0.61, "harmonic_mean": 0.33}}}, "notes_on_the_results": {"notes_with_values_in_HSE06_unless_they_name_another_method": ["In HSE06 the level stops moving along the line before it reaches the valence band. An excited state, which an extended curve may follow, or other motions could still take it there, so this doesn't show that holes are captured slowly.", "In DD-r²SCAN the bound on the hole's barrier holds only on this straight line. Two parabolas with the mean relaxation energy would cross at under half that height, so a bent path may be far lower."]}, "run_times": ["HSE06 relaxation and search for lower electronic states in our DFT code, 3 runs (217 atoms): 32 to 38 s each on one H100.", "HSE06 in our DFT code: both charges' relaxations, the points of both curves, and the searches for lower electronic states (217 atoms): 256 s on one H100.", "HSE06 relaxation of the perfect supercell, and band edges in the primitive cell, in our DFT code (216 atoms): 11 s on one H200.", "HSE06 electron–phonon couplings with the band edges in our DFT code (217 atoms): 147 s on one H100.", "DD-r²SCAN in our DFT code: both charges' relaxations, the points of both curves, and the searches for lower electronic states (217 atoms): 243 s on one H100.", "DD-r²SCAN relaxation of the perfect supercell, and band edges in the primitive cell, in our DFT code (216 atoms): 16 s on one H200.", "HISS in our DFT code: both charges' relaxations, the points of both curves, and the searches for lower electronic states (217 atoms): 234 s on one H100.", "HISS relaxation of the perfect supercell, and band edges in the primitive cell, in our DFT code (216 atoms): 32 s on one H200.", "r²SCAN in our DFT code: both charges' relaxations, the points of both curves, and the searches for lower electronic states (217 atoms): 1,214 s on 32 vCPUs (Intel Xeon 6975P-C).", "r²SCAN relaxation of the perfect supercell, and band edges in the primitive cell, in our DFT code (216 atoms): 22 s on 32 vCPUs (AMD EPYC)."]}